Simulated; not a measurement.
{"subject": "Diffusion of one Sb adatom on bare TaC(100)", "series": ["Adatoms on bare TaC(100), in which the adatom changes", "Sb adatoms on bare faces of compounds and semiconductors, in which the substrate changes"], "substrate": "The cell has Ta₃₆C₃₆ and one adatom, in 9.45 × 9.45 Å at 90°, and is 22.2 Å high. The slab was cut from the bulk crystal, with 4 atomic layers. The lowest 2 are held at the bulk's places. Its lattice constants are r²SCAN+rVV10's. The clean slab was relaxed in each semilocal method, also from one random shake, which found nothing lower by over 0.02 eV.", "method": {"r²SCAN+rVV10": "Plane-wave PAW in the DFT code, with a cutoff of 450 eV (the middle of a smooth one), 4 × 4 k-points shifted off Γ, Gaussian smearing of 0.15 eV extrapolated to zero, and a dipole correction. Sites and saddles were run without spin, unless a test of each found a lower magnetic state. Each site and saddle is converged to 0.03 eV/Å on DFT's own forces, and each saddle's DFT curvature along its path is negative or nearly zero, unless a doubt says otherwise. Forces had an SCF tolerance of 1e-6 eV an atom, which is looser than the default. Each energy had the default, and the program's search for lower electronic states.", "rev-vdW-DF2": "Converged in the same way in the same cell, with a cutoff of 420 eV. Its points began at r²SCAN+rVV10's, and it had no search of its own for other sites or paths.", "RPBE": "Converged in the same way in the same cell, with a cutoff of 420 eV. Its points began at r²SCAN+rVV10's, and it had no search of its own for other sites or paths.", "search": "The learned potential PET-MAD-S v1.6.0, corrected to this case's 12 r²SCAN+rVV10 points, proposed the structures. From 6 unlike places it found 1 site and traced 1 path between sites. Exchange with the surface's atoms isn't covered. Every energy here is DFT's, but which sites a saddle joins, and the stability of each point in other directions, rest on that corrected potential.", "left_out": "The energies have no zero-point or thermal part, and no spin–orbit coupling. The cell is neutral, and the surface has no defects but those named."}, "known_errors": ["Against 87 measured barriers on flat faces, mostly of metals, r²SCAN+rVV10's median error is 26% (0.08 eV), more often too high than too low, which misses our mark of 20%. Between cases that share an adatom or a substrate and differ by over 0.1 eV, it has the right order in 169 of 186 pairs, with a mean error of 47% of the mean difference. The measurements have errors too, and those of different laboratories sometimes differ severalfold. Only 9 of them aren't on metals (Ge(001), Si(001), TiO2(110), graphene), and there the median error is 31% (0.09 eV), or 26% in PBEsol.", "Against 26 measured adsorption energies of metal atoms, nearly all on metals, r²SCAN+rVV10's median error is 26% (0.53 eV; always guessing the measured median gives 15%), and it binds too strongly in 21. That misses our mark of 10%.", "A harder search from other starts, begun on another potential, was made for 19 random cases of this sort (4 slower ones, on the less symmetric faces above all, had not ended, and may do worse). It changed 1 of 18 barriers by over 0.03 eV (+0.12 eV), and 3 more had a value in only one of the searches. Rearranged structures are only met by chance, and it met one over 0.1 eV below the usual search's lowest in 4 of those cases. In one its lowest site was 0.1 eV (3%) lower.", "Thicker or wider slabs of this sort weren't tried with an adatom."], "meanings": "An adsorption energy is from the clean slab and the free atom, and is negative where the atom binds. A barrier for hopping is the highest saddle on the lowest route that was found from the adatom's lowest site to a copy of it, less that site's energy. A structure counts as rearranged, and not as a site, if an atom of the slab has left its place, or if the adatom lies over 2 Å below where it would touch the slab from above (by covalent radii).", "energies_eV": {"barrier for hopping, in the easiest direction": {"r²SCAN+rVV10": 0.974, "rev-vdW-DF2": 0.895, "RPBE": 0.834}, "adsorption energy": {"r²SCAN+rVV10": -3.285, "rev-vdW-DF2": -3.347, "RPBE": -2.55}}, "agreement_between_methods": ["The barrier for hopping spans 0.140 eV among these 3 methods, or 16% of their mean size.", "The adsorption energy spans 0.797 eV among these 3 methods, or 26% of their mean size.", "They agree on the sign of each energy that more than one of them gives."], "rates_per_second": {"about": "At 25, 100, 250 and 400 °C, for crossing one copy of that saddle from the site that its barrier counts from, by transition-state theory with no tunnelling or recrossing. Every method takes r²SCAN+rVV10's prefactors, which treat the adatom alone, on a held slab, as a quantum harmonic oscillator. The prefactors haven't been checked against measurements, and an error of 0.1 eV in a barrier changes a rate 49-fold at 25 °C and 5.6-fold at 400 °C.", "hopping, in the easiest direction": {"prefactor": "1.0e12, 1.0e12, 1.0e12, 1.0e12 (from vibrations of 1.6, 1.6 and 5.4 THz at the site, and 3.3 and 4.2 THz across the saddle)", "r²SCAN+rVV10": "3.6e-5, 7.3e-2, 4.3e2, 5.3e4", "rev-vdW-DF2": "7.7e-4, 8.5e-1, 2.5e3, 2.1e5", "RPBE": "8.3e-3, 5.7e0, 9.6e3, 5.9e5", "fastest_over_slowest": "2.3e2, 78, 22, 11"}}, "routes_in_r²SCAN+rVV10": {"barrier for hopping, in the easiest direction": "Routes of this height span the whole plane. On the corrected potential one of them has 1 move, of 3.1 Å, and advances by (3.1, 0.0) Å."}, "sites_and_saddles_in_r²SCAN+rVV10": {"lowest site": {"nearest_neighbours_A": "1 C at 2.17, 4 Ta at 3.13", "height_over_the_clean_slab's_outermost_atom_A": 2.02, "most_displaced_atom_of_the_slab": "C, by 0.15 Å", "adatom's_Bader_charge_e": -0.14, "adatom's_Hirshfeld_moment_muB": 0.0, "change_in_the_work_function_eV": 0.31, "atoms_around_the_adatom_A": "Sb 0.00 0.00 0.00; C 0.00 0.00 -2.17; Ta 1.61 1.61 -2.14; Ta -1.61 1.61 -2.14; Ta 1.61 -1.61 -2.14; Ta -1.61 -1.61 -2.14; C 0.00 3.16 -2.03; C 3.16 0.00 -2.03; C -3.16 0.00 -2.03; C 0.00 -3.16 -2.03"}, "saddle of the hop": {"energy_over_the_lowest_site_eV": 0.974, "nearest_neighbours_A": "1 C at 2.62, 1 C at 2.63, 2 Ta at 2.79", "height_over_the_clean_slab's_outermost_atom_A": 2.11, "most_displaced_atom_of_the_slab": "Ta, by 0.11 Å", "adatom's_Bader_charge_e": -0.07, "adatom's_Hirshfeld_moment_muB": 0.0, "change_in_the_work_function_eV": 0.28, "adatom's_rough_share_of_the_motion_along_the_path": 0.85, "atoms_around_the_adatom_A": "Sb 0.00 0.00 0.00; C 1.61 0.00 -2.07; C -1.62 0.00 -2.07; Ta 0.00 1.67 -2.24; Ta 0.00 -1.67 -2.24; C 1.58 3.16 -2.11; C 1.58 -3.16 -2.11; C -1.58 3.16 -2.11; C -1.58 -3.16 -2.11"}}, "clean_surface": {"work_function_eV": {"r²SCAN+rVV10": 3.59, "rev-vdW-DF2": 3.88, "RPBE": 3.41}, "top_layer's_d_band_centre_from_the_Fermi_level_eV": {"r²SCAN+rVV10": {"Ta": 0.7}}}, "free_atom": {"moment_muB": {"r²SCAN+rVV10": 3.0, "rev-vdW-DF2": 3.0, "RPBE": 3.0}}, "run_times": ["r²SCAN+rVV10 relaxation of a clean slab (72 atoms): 499 s on 16 vCPUs (AMD EPYC).", "search for sites and paths on the learned potential PET-MAD-S v1.6.0 (73 atoms): 64 s on 8 vCPUs (AMD EPYC).", "r²SCAN+rVV10 single points that steer the search in the DFT code, 2 runs (73 atoms): 11 to 16 s each on one H100.", "search for sites and paths on the learned potential PET-MAD-S v1.6.0, corrected to the DFT points so far, 2 runs (73 atoms): 109 to 214 s each on 8 vCPUs (AMD EPYC, Intel Xeon).", "r²SCAN+rVV10 points that settle a minimum, and its search for lower states, in the DFT code (73 atoms): 51 s on one H100.", "r²SCAN+rVV10 points that settle a saddle, and its search for lower states, in the DFT code (73 atoms): 60 s on one H100.", "r²SCAN+rVV10 single point of a clean slab, with the search for lower states, in the DFT code (72 atoms): 606 s on 16 vCPUs (Intel Xeon).", "r²SCAN+rVV10 states of a free atom in the DFT code (1 atoms): 40 s on 8 vCPUs (AMD EPYC).", "r²SCAN+rVV10 single points for the adatom's vibrations in the DFT code, 2 runs (73 atoms): 25 to 26 s each on one H100.", "rev-vdW-DF2 relaxation of a clean slab, 2 runs (72 atoms): 44 to 298 s each on 16 vCPUs (AMD EPYC).", "rev-vdW-DF2 single point of a clean slab, with the search for lower states, in the DFT code (72 atoms): 289 s on 16 vCPUs (AMD EPYC).", "rev-vdW-DF2 states of a free atom in the DFT code (1 atoms): 35 s on 8 vCPUs (Intel Xeon).", "rev-vdW-DF2 points that settle a minimum, and its search for lower states, in the DFT code (73 atoms): 61 s on one H100.", "rev-vdW-DF2 points that settle a saddle, and its search for lower states, in the DFT code (73 atoms): 45 s on one H100.", "RPBE relaxation of a clean slab, 2 runs (72 atoms): 25 to 300 s each on 16 vCPUs (AMD EPYC).", "RPBE single point of a clean slab, with the search for lower states, in the DFT code (72 atoms): 260 s on 16 vCPUs (AMD EPYC).", "RPBE states of a free atom in the DFT code (1 atoms): 14 s on 8 vCPUs (AMD EPYC).", "RPBE points that settle a minimum, and its search for lower states, in the DFT code (73 atoms): 38 s on one H100.", "RPBE points that settle a saddle, and its search for lower states, in the DFT code (73 atoms): 44 s on one H100."]}